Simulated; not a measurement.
{"series": "Loss of a proton from Au(I) with 1 × L, at a net charge of +1", "what_changes": "the ligand L", "about": "These values are gathered from the members' own records, and the series may have further members that aren't given here. A pair of members is compared in the methods that have both. The methods disagree on it if two put it in opposite orders, each by more than any stated margin, and it's otherwise too close to tell if one is within that margin. Signs are counted likewise. A percentage is null where the mean size is within the margin. Agreement between methods doesn't show that they're right.", "quantities": [{"quantity": "pKa, with 12 outer waters", "methods_and_checks": ["Single points in def2-TZVPD and SMD water, with any CCSD(T) in a local approximation (DLPNO) and near its basis limit, on B3LYP-D4's structures and vibrations of the lowest forms that a learned potential proposed, at 25 °C. Any CCSD(T) has ωB97M-V's outer waters. All methods share their arrangements, which scatter by about 6 kJ/mol a solute, so small differences between members may be chance. Against 183 pKa values of complexes and oxoacids that were measured, or follow from measured constants, ωB97M-V's values with 12 outer waters were 1.6 powers of ten off on average (26% of their mean size), with a mean error of −0.3. The other methods' average misses were: PBE0-D3(BJ) 2.2, r²SCAN-D4 2.6, CCSD(T) 2.1 (on 81). Between like-charged cases that differ only in the ion or the ligand, the 1548 changes were off by 55% of their measured mean size, and 90% of the 1221 of a power of ten or more had the right sign. Within one oxidation state, the 563 changes were off by 80% of their measured mean size, and 85% of the 362 of a power of ten or more had the right sign. The check of ωB97M-V, whose marks were 2 powers of ten, 50% and 85%, was missed. "], "members": [{"member": "1,2,4-triazole", "note": "[Au(C₂H₃N₃)(H₂O)]⁺ ⇌ [Au(C₂H₃N₃)(OH)] + H⁺.", "ωB97M-V": 5.0, "PBE0-D3(BJ)": 3.7, "r²SCAN-D4": 2.8, "CCSD(T)": 3.8}, {"member": "ammonia", "note": "[Au(NH₃)(H₂O)]⁺ ⇌ [Au(NH₃)(OH)] + H⁺. Its record lists a doubt.", "ωB97M-V": 2.5, "PBE0-D3(BJ)": 2.6, "r²SCAN-D4": 0.9, "CCSD(T)": 1.4}, {"member": "benzotriazole", "note": "[Au(C₆H₅N₃)(H₂O)]⁺ ⇌ [Au(C₆H₄N₃)(H₂O)] + H⁺.", "ωB97M-V": 3.3, "PBE0-D3(BJ)": 2.8, "r²SCAN-D4": 1.8, "CCSD(T)": 2.2}, {"member": "ethanolamine", "note": "[Au(C₂H₇NO)(H₂O)]⁺ ⇌ [Au(C₂H₇NO)(OH)] + H⁺.", "ωB97M-V": 5.0, "PBE0-D3(BJ)": 4.3, "r²SCAN-D4": 3.5, "CCSD(T)": 4.0}, {"member": "ethylenediamine", "note": "[Au(C₂H₉N₂)(OH)]⁺ ⇌ [Au(C₂H₈N₂)(OH)] + H⁺.", "ωB97M-V": 9.7, "PBE0-D3(BJ)": 8.2, "r²SCAN-D4": 8.1, "CCSD(T)": 10.4}, {"member": "hydroxylamine", "note": "[Au(NH₂OH)(H₂O)]⁺ ⇌ [Au(NH₂OH)(OH)] + H⁺.", "ωB97M-V": 6.6, "PBE0-D3(BJ)": 5.0, "r²SCAN-D4": 4.8, "CCSD(T)": 5.4}, {"member": "imidazole", "note": "[Au(C₃H₄N₂)(H₂O)]⁺ ⇌ [Au(C₃H₄N₂)(OH)] + H⁺.", "ωB97M-V": 4.7, "PBE0-D3(BJ)": 4.0, "r²SCAN-D4": 2.4, "CCSD(T)": 3.7}, {"member": "pyrazole", "note": "[Au(C₃H₄N₂)(H₂O)]⁺ ⇌ [Au(C₃H₄N₂)(OH)] + H⁺.", "ωB97M-V": 6.2, "PBE0-D3(BJ)": 5.2, "r²SCAN-D4": 4.0, "CCSD(T)": 5.0}], "agreement": {"margin": 0.5, "all methods": {"on_each_member's_sign": {"agree": 8, "disagree": 0}, "on_each_pair's_order": {"agree": 22, "disagree": 0, "too_close_to_tell": 6}}, "PBE0-D3(BJ) against ωB97M-V": {"on_each_member's_sign": {"agree": 8, "disagree": 0}, "on_each_pair's_order": {"agree": 23, "disagree": 0, "too_close_to_tell": 5}, "mean_difference": -0.9, "mean_absolute_difference_as_percent_of_the_mean_size": 17.2, "mean_absolute_difference_in_changes_between_members_as_percent_of_their_mean_size": 26.6}, "r²SCAN-D4 against ωB97M-V": {"on_each_member's_sign": {"agree": 8, "disagree": 0}, "on_each_pair's_order": {"agree": 23, "disagree": 0, "too_close_to_tell": 5}, "mean_difference": -1.84, "mean_absolute_difference_as_percent_of_the_mean_size": 34.2, "mean_absolute_difference_in_changes_between_members_as_percent_of_their_mean_size": 15.5}, "CCSD(T) against ωB97M-V": {"on_each_member's_sign": {"agree": 8, "disagree": 0}, "on_each_pair's_order": {"agree": 24, "disagree": 0, "too_close_to_tell": 4}, "mean_difference": -0.887, "mean_absolute_difference_as_percent_of_the_mean_size": 19.8, "mean_absolute_difference_in_changes_between_members_as_percent_of_their_mean_size": 20.9}}}, {"quantity": "pKa, with no outer waters", "methods_and_checks": ["Single points in def2-TZVPD and SMD water, with any CCSD(T) in a local approximation (DLPNO) and near its basis limit, on B3LYP-D4's structures and vibrations of the lowest forms that a learned potential proposed, at 25 °C. Each species' form was chosen by ωB97M-V, allowing for outer waters, and so needn't be its lowest without them, or in another method. Against 184 pKa values of complexes and oxoacids that were measured, or follow from measured constants, ωB97M-V's values with no outer waters were 3.7 powers of ten off on average (61% of their mean size), with a mean error of −1.6. The other methods' average misses were: PBE0-D3(BJ) 3.7, r²SCAN-D4 3.6, LC-ωPBE-D3(BJ) 3.8, CCSD(T) 4.3 (on 98). Between like-charged cases that differ only in the ion or the ligand, the 1583 changes were off by 91% of their measured mean size, and 87% of the 1256 of a power of ten or more had the right sign. Within one oxidation state, the 564 changes were off by 118% of their measured mean size, and 85% of the 363 of a power of ten or more had the right sign. The check of ωB97M-V, whose marks were 2 powers of ten, 50% and 85%, was missed. "], "members": [{"member": "1,2,4-triazole", "note": "[Au(C₂H₃N₃)(H₂O)]⁺ ⇌ [Au(C₂H₃N₃)(OH)] + H⁺.", "ωB97M-V": 3.5, "PBE0-D3(BJ)": 5.0, "r²SCAN-D4": 2.8, "LC-ωPBE-D3(BJ)": 6.2, "CCSD(T)": 4.0}, {"member": "ammonia", "note": "[Au(NH₃)(H₂O)]⁺ ⇌ [Au(NH₃)(OH)] + H⁺. Its record lists a doubt.", "ωB97M-V": 3.5, "PBE0-D3(BJ)": 5.0, "r²SCAN-D4": 3.2, "LC-ωPBE-D3(BJ)": 5.9, "CCSD(T)": 4.0}, {"member": "benzotriazole", "note": "[Au(C₆H₅N₃)(H₂O)]⁺ ⇌ [Au(C₆H₄N₃)(H₂O)] + H⁺.", "ωB97M-V": 1.9, "PBE0-D3(BJ)": 4.7, "r²SCAN-D4": 3.3, "LC-ωPBE-D3(BJ)": 5.8, "CCSD(T)": 2.5}, {"member": "ethanolamine", "note": "[Au(C₂H₇NO)(H₂O)]⁺ ⇌ [Au(C₂H₇NO)(OH)] + H⁺.", "ωB97M-V": 3.7, "PBE0-D3(BJ)": 5.3, "r²SCAN-D4": 3.4, "LC-ωPBE-D3(BJ)": 6.1, "CCSD(T)": 4.4}, {"member": "ethylenediamine", "note": "[Au(C₂H₉N₂)(OH)]⁺ ⇌ [Au(C₂H₈N₂)(OH)] + H⁺.", "ωB97M-V": 5.6, "PBE0-D3(BJ)": 8.9, "r²SCAN-D4": 8.1, "LC-ωPBE-D3(BJ)": 9.1, "CCSD(T)": 7.9}, {"member": "hydroxylamine", "note": "[Au(NH₂OH)(H₂O)]⁺ ⇌ [Au(NH₂OH)(OH)] + H⁺.", "ωB97M-V": 2.4, "PBE0-D3(BJ)": 3.6, "r²SCAN-D4": 1.5, "LC-ωPBE-D3(BJ)": 4.8, "CCSD(T)": 2.7}, {"member": "imidazole", "note": "[Au(C₃H₄N₂)(H₂O)]⁺ ⇌ [Au(C₃H₄N₂)(OH)] + H⁺.", "ωB97M-V": 2.8, "PBE0-D3(BJ)": 4.4, "r²SCAN-D4": 2.5, "LC-ωPBE-D3(BJ)": 5.3, "CCSD(T)": 3.5}, {"member": "pyrazole", "note": "[Au(C₃H₄N₂)(H₂O)]⁺ ⇌ [Au(C₃H₄N₂)(OH)] + H⁺.", "ωB97M-V": 2.7, "PBE0-D3(BJ)": 4.2, "r²SCAN-D4": 2.2, "LC-ωPBE-D3(BJ)": 5.2, "CCSD(T)": 3.2}], "agreement": {"margin": 0.5, "all methods": {"on_each_member's_sign": {"agree": 8, "disagree": 0}, "on_each_pair's_order": {"agree": 14, "disagree": 2, "too_close_to_tell": 12}}, "PBE0-D3(BJ) against ωB97M-V": {"on_each_member's_sign": {"agree": 8, "disagree": 0}, "on_each_pair's_order": {"agree": 17, "disagree": 0, "too_close_to_tell": 11}, "mean_difference": 1.88, "mean_absolute_difference_as_percent_of_the_mean_size": 57.5, "mean_absolute_difference_in_changes_between_members_as_percent_of_their_mean_size": 60.8}, "r²SCAN-D4 against ωB97M-V": {"on_each_member's_sign": {"agree": 8, "disagree": 0}, "on_each_pair's_order": {"agree": 15, "disagree": 2, "too_close_to_tell": 11}, "mean_difference": 0.112, "mean_absolute_difference_as_percent_of_the_mean_size": 26.4, "mean_absolute_difference_in_changes_between_members_as_percent_of_their_mean_size": 98.3}, "LC-ωPBE-D3(BJ) against ωB97M-V": {"on_each_member's_sign": {"agree": 8, "disagree": 0}, "on_each_pair's_order": {"agree": 16, "disagree": 1, "too_close_to_tell": 11}, "mean_difference": 2.79, "mean_absolute_difference_as_percent_of_the_mean_size": 85.4, "mean_absolute_difference_in_changes_between_members_as_percent_of_their_mean_size": 47.6}, "CCSD(T) against ωB97M-V": {"on_each_member's_sign": {"agree": 8, "disagree": 0}, "on_each_pair's_order": {"agree": 19, "disagree": 0, "too_close_to_tell": 9}, "mean_difference": 0.763, "mean_absolute_difference_as_percent_of_the_mean_size": 23.4, "mean_absolute_difference_in_changes_between_members_as_percent_of_their_mean_size": 44.2}}}]}